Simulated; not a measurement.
{"formula": "TiWC2", "space_group": "R-3m", "property": "orbital make-up of the electronic states", "method": {"name": "r²SCAN, with Löwdin's projections of the states", "program": "our DFT code", "known_error": "In our tests on 61 crystals, our DFT code and VASP agreed within 0.05 eV on a centre and 1 point on a share nine times in ten, but another choice of orbitals often changes a share by 10 to 60% of itself, and typically moves a centre by 0.1 eV, or by 0.3 for an early metal's d and 0.7 for a metal's p."}, "notes": ["Our DFT code projects the states on free atoms' orbitals, made orthogonal by Löwdin's method, and our own script averages over energy, so counts and shares are approximate.", "A shell's centre is the mean energy of the middle 80% of its filled states, over all its element's atoms, and its marks are the means around their 10% and 90% points. Its count includes its share of the bonds, so a formally empty shell has one too.", "Energies are from the Fermi level, and states are counted down to −17 eV. A shell may have gaps between its marks, so its centre is a mean and needn't be a level. Weight in a distant band can pull a mark far out, and the centre too.", "Densities of states are of both spins, and are converged to about 5%, except beside narrow peaks and in dips. Those at the Fermi level are averaged over about 0.1 eV, so beside a steep edge they take in its tail.", "The rest of the states lies in shells that aren't named, such as most elements' outer s, or in no orbital, as between the atoms. Most metals' empty p shells aren't projected on, so their neighbours' counts and shares take in part of that weight.", "These states are calculated without spin–orbit coupling, which would split W 5d."], "structure": {"cell": {"a": 3.059, "c": 15.089}, "sites": [["Ti", "3a", 0, 0, 0], ["W", "3b", 0, 0, 0.5], ["C", "6c", 0, 0, 0.2504]], "relaxed_in": "r²SCAN", "starting_structure": "a calculated one from the Alexandria database"}, "values": {"filled_shells": {"Ti 3d": {"electrons_per_atom": 2.7, "centre_eV": -4.17, "lower_mark_eV": null, "upper_mark_eV": -0.9}, "W 5d": {"electrons_per_atom": 4.6, "centre_eV": null, "lower_mark_eV": null, "upper_mark_eV": -0.8}, "C 2p": {"electrons_per_atom": 3.4, "centre_eV": -4.8, "lower_mark_eV": -7.0, "upper_mark_eV": -2.0}}, "states_at_the_fermi_level_per_eV_per_atom": 0.29, "mean_states_per_eV_per_atom_in_ranges_from_the_fermi_level": {"−1.5 to 0 eV": 0.29, "−0.3 to 0 eV": 0.31, "0 to 0.3 eV": 0.29, "0 to 1.5 eV": 0.49}, "shares_at_the_fermi_level_percent": {"W 5d": 43, "Ti 3d": 30, "C 2p": 23, "the rest": 4}, "states_at_the_fermi_level_per_eV_per_atom_of_its_element": {"Ti 3d": 0.34, "W 5d": 0.5, "C 2p": 0.13}}, "ground_state": {"method": "r²SCAN", "program": "our DFT code", "energy_above_hull_meV_per_atom": 110, "magnetic_order": "none"}, "notes_on_the_results": {"notes": ["Part of W 5d lies far down, among the s bands, which pull its lower mark down to −10.8 eV, and can pull its centre too, which comes out at −5.06 eV, so neither is given as a value.", "Part of Ti 3d lies far down, among the s bands, which pull its lower mark down to −9.3 eV, so that isn't given as a value.", "Within 1.5 eV of the Fermi level the density of states, per eV and atom and averaged over about 0.1 eV, is highest (0.71) at +1.30 eV. Within 1.5 eV of the Fermi level it is lowest (0.20) at the lower end of that range.", "The remaining notes are on the crystal's structure and ground state.", "The crystal lies 110 meV per atom above another structure of this formula, one from our own calculations in space group P6_3/mmc."]}, "run_times": {"this_property": ["Our DFT code, r²SCAN single point with density of states (4 atoms, 14×14×14 k-mesh, 25×25×25 k-mesh for the density of states): 9 s on 16 vCPUs (Intel Xeon)."]}}